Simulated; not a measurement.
{"formula": "Ca4GeN4", "space_group": "P2_1/c", "property": "point defect", "of": {"defect": "N vacancy", "site": ["N", "4e", 0.0884, 0.7466, 0.5144]}, "method": {"name": "r²SCAN supercell at one k-point, searched from several starting structures in PBEsol, corrected for its size, and set against HSE06's band edges", "program": "VASP 6.6.1, with our DFT code for the band edges and the permittivity, and pydefect 0.10.1 for the correction", "known_error": "Seven anion vacancies' levels were 0.6 eV from measured ones on average; formation energies were 0.5 eV off for Schottky and Frenkel pairs, nearly all in halides, and a like calculation of neutral oxygen vacancies was 0.8 eV off."}, "notes": ["The remaining notes are on the crystal's structure and ground state.", "The gap in r²SCAN is typically 20 to 30% too narrow, by our tests."], "caution": "Some of these results are doubtful; see the notes after them.", "values": {"host_band_gap_eV": 2.46, "stable_charges": [3, 2, 1, 0], "further_charges_may_be_stable": true, "transition_levels": [{"charges": "+3/+2", "above_valence_band_eV": 0.47, "below_conduction_band_eV": 1.99}, {"charges": "+2/+1", "above_valence_band_eV": 0.83, "below_conduction_band_eV": 1.62}, {"charges": "+1/0", "above_valence_band_eV": 2.43, "below_conduction_band_eV": 0.02, "kind": "shallow donor"}], "formation_energy_with_fermi_level_at_valence_band_top_eV": {"+3": -2.37, "+2": -1.91, "+1": -1.07, "0": 1.36}, "formation_energy_with_fermi_level_in_mid_gap_eV": 0.16, "growth_for_these_energies": {"favours_the_defect": "most", "chemical_potentials_from_elements_at_0_K_eV": {"N": -1.29}, "in_equilibrium_with": ["solid Ca₇GeN₆ from the Materials Project", "solid Ca₇Ge₃N₂ from Alexandria"]}, "opposite_growth": {"chemical_potentials_from_elements_at_0_K_eV": {"N": -1.03}, "in_equilibrium_with": ["N₂ gas at 1000 K and 1 bar"], "adds_to_formation_energy_eV": 0.26}, "unpaired_electrons": {"+3": 0, "+2": 1, "+1": 0}, "capture_of_a_carrier": {"charge_before": 2, "captures": "electron", "zero_phonon_line_eV": 1.62, "relaxation_energy_eV": 0.59, "mean_phonon_energy_meV": 49, "huang_rhys_factor": 12.0, "classical_barrier_to_nonradiative_capture_eV": 0.45, "emission_peak_if_radiative_eV": 1.03, "emission_width_at_300_K_eV": 0.47}}, "structure": {"cell": {"a": 9.232, "b": 6.027, "c": 11.107, "beta": 116.35}, "sites": [["Ca", "4e", 0.0476, 0.0766, 0.3793], ["Ca", "4e", 0.155, 0.0837, 0.1547], ["Ca", "4e", 0.3533, 0.656, 0.2303], ["Ca", "4e", 0.4222, 0.2443, 0.4557], ["Ge", "4e", 0.2304, 0.6405, 0.4473], ["N", "4e", 0.0884, 0.7466, 0.5144], ["N", "4e", 0.1643, 0.0846, 0.8135], ["N", "4e", 0.3024, 0.612, 0.8839], ["N", "4e", 0.4036, 0.5188, 0.6096]], "relaxed_in": "r²SCAN", "starting_structure": "a measured one from the Crystallography Open Database"}, "ground_state": {"method": "r²SCAN", "program": "our DFT code", "energy_above_hull_meV_per_atom": 0, "magnetic_order": "none"}, "notes_on_the_results": {"notes": ["Charges from +3 to +1 were calculated, in a supercell of 72 atoms whose images lie 11.0 Å apart. There, at one mean-value k-point, away from Γ, VASP relaxed nine defect structures with PBEsol, and then, with r²SCAN, the best at each charge that the defect held. A relaxation stops, often at its first step in the second functional, once it is predicted to gain under 4 meV more in the first or 8 meV in the second, and that gain is counted. One that runs out of steps may have up to 50 meV left. The size correction (after Kumagai and Oba) uses a static permittivity of 13.9 to 17.0 by axis. Of three sites it is on the one that is lowest at a charge of +3, by 0.15 and 0.17 eV in PBEsol. Its other charges were started only there, and on another site its levels may differ. Of the four sites that N has, only three were calculated.", "Aligned by the mean electrostatic potential, HSE06's valence-band top lies 0.52 eV below r²SCAN's, and its conduction-band bottom 0.10 eV above r²SCAN's, whose gap is 1.84 eV with the supercell's settings. Unless it is said below, a deep level stays put while those edges move, so its depth changes by that edge's shift.", "The level (+1/0) is shallow: no supercell had that charge, and a hydrogen-like model with a calculated band mass of 0.39 free-electron masses binds it by roughly 0.024 eV.", "At a charge of +3, its nearest Ge (at first 1.88 Å away) moves about 0.25 Å outwards. At a charge of +2, with one unpaired electron and 68% of the atoms' spin on three N and one Ge, its nearest Ge (at first 1.88 Å away) moves about 0.05 Å outwards. At a charge of +1, its nearest Ge (at first 1.88 Å away) moves about 0.1 Å inwards.", "At a charge of +2 the defect can capture an electron from the conduction-band bottom, which frees 1.62 eV. The atoms then move, by 1.8 amu^½ Å in mass-weighted distance, and give 0.59 eV to phonons, so the emission peaks at 1.03 eV. Of that relaxation, 0.22 eV is the correction for the cell's size, mostly for the ions' polarisation beyond it. The motion and its forces are only those within the cell. By the forces that set off that motion, the phonons' mean energy is 49 meV, and so the Huang–Rhys factor is 12. That makes the band 0.40 eV wide at half its height in the cold, and 0.47 eV at 300 K. The two states' parabolas cross 0.45 eV up, which is the classical barrier to capture without light. Any error in HSE06's gap passes into these energies. Stiff modes rule the phonons' mean energy, so the Huang–Rhys factor is a lower bound. In our tests in GaN, this method's emission peaks were 0.15 to 0.9 eV too low.", "No run was made at a charge of 0, so a deeper state there isn't ruled out. No run was made at a negative charge, since the search stops where PBEsol shows no level of the defect's own for more electrons, so such a state isn't ruled out. No search was made for a distortion that traps its electron on the host's atoms, and one so light is taken to stay free.", "N₂ is taken as no richer than at 1000 K and 1 bar, and all else is at 0 K. With the Fermi level less than 1.07 eV above the valence-band top its energy is below zero, so it would form until it had pushed the Fermi level back.", "The level (+3/+2) lies inside r²SCAN's own valence band, and would leave the gap if it moved with that edge to HSE06's. HSE06 often makes so wide a gap too narrow, by a few tenths of an eV or, in the widest, by over 2 eV, so levels may lie further from one edge or both than is given, and one just inside the true gap may be missed. The edges' error also passes into the formation energies of charged states, and of those with a shallow or localised carrier."]}, "run_times": {"this_property": ["Our DFT code, r²SCAN single point (36 atoms, 16 k-points): 25 s on 4 vCPUs (Intel Xeon 6975P-C).", "Our DFT code, HSE06 single point (36 atoms, 16 k-points): 2.5 min on 32 vCPUs (Intel Xeon).", "Our DFT code, r²SCAN single point with band energies (36 atoms, 50 k-points, bands at 4 k-points): 47 s on 4 vCPUs (Intel Xeon 6975P-C).", "Our DFT code, r²SCAN DFPT Γ-point phonons, permittivity and Born charges with their ground state (36 atoms, 36 k-points, further k-points of its own for the field's response): 10 s on one H100 GPU.", "pydefect, finite-size charge corrections, 14 runs: 2 s each on 4 vCPUs (Intel Xeon), summing to 28 s.", "Its runs, timed or not, include those on the perfect crystal, and any on an element, but not those behind its hull of competing phases."]}}